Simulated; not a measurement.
{"formula": "K3PaTe4", "space_group": "Cmmm", "property": "effective masses", "method": {"name": "r²SCAN+rVV10 without spin–orbit coupling or phonons, as the bare bands' conductivity masses, averaged over each edge's carriers at 300 K", "program": "The DFT code and BoltzTraP2 26.3.1"}, "notes": ["A carrier's mass is the harmonic mean over directions.", "The distance to the next band is the least at one k-point, among the states within 0.1 eV of the edge.", "Values are capped at 50 mₑ. A heavier mass is only rough, and the interpolation's noise can make it far too light.", "In reality an actinide's 5f bands are much changed by spin–orbit coupling and by correlation, which are left out, so the figures for any edge that is made of them are only a rough guide.", "Coordinates of k are in the reciprocal axes of the conventional cell.", "The remaining notes are on the crystal's structure and ground state.", "Few compounds of Pa have been made, so a missing competing phase is likelier than usual.", "Without spin–orbit coupling, a narrow gap in r²SCAN+rVV10 of a compound of Sb, Te, Hg or Tl can be too wide as well as too narrow.", "With spin–orbit coupling a gap in r²SCAN+rVV10 is usually too narrow, so it needn't be nearer the real one than the gap without."], "caution": "Some of these results are doubtful; see the notes after them.", "structure": {"cell": {"a": 9.838, "b": 13.463, "c": 4.628}, "sites": [["K", "2a", 0, 0, 0], ["K", "4f", 0.25, 0.25, 0.5], ["Pa", "2b", 0.5, 0, 0], ["Te", "4h", 0.2915, 0, 0.5], ["Te", "4i", 0, 0.2825, 0]], "relaxed_in": "r²SCAN+rVV10", "starting_structure": "a calculated one from the Alexandria database"}, "values": {"electron_mass_mₑ": 9.0, "electron_masses_by_direction_mₑ": {"along c": 3.1, "along a": "over 50", "along b": "over 50"}, "electron_density_of_states_mass_mₑ": 18, "effective_density_of_conduction_states_at_300_K_per_cm3": 1.9e+21, "conduction_bottom_at": "zone-boundary point k = (0, 1, 0.5)", "distance_to_the_next_conduction_band_eV": 0.0, "hole_mass_mₑ": 1.4, "hole_masses_by_direction_mₑ": {"along c": 1.2, "along a": 1.3, "along b": 2.2}, "hole_density_of_states_mass_mₑ": 1.4, "effective_density_of_valence_states_at_300_K_per_cm3": 4.3e+19, "valence_top_at": "zone-boundary point k = (0, 1, 0)", "distance_to_the_next_valence_band_eV": 0.15}, "ground_state": {"method": "r²SCAN+rVV10", "program": "dft", "energy_above_hull_meV_per_atom": 32, "magnetic_order": "none"}, "notes_on_the_results": {"notes": ["Electrons, whose edge lies at the zone-boundary point k = (0, 1, 0.5): 3.07 mₑ along c, 140 along a and 960 along b, with a harmonic mean of 8.99. Their density-of-states mass, with all bands and valleys, is 17.7 mₑ. At the edge's own wavevector, the next band lies 0.02 eV higher. Among the states within 0.1 eV of the edge, that vertical distance falls to zero.", "HSE06 puts the conduction bottom at zone-boundary point k = (0.5, 0.5, 0.5), so the electrons' masses may differ from these.", "The remaining notes are on the crystal's structure and ground state.", "The crystal lies 32 meV per atom above another structure of this formula, one built by analogy with a form of Na₃PaTe₄, in space group P2/c."], "on_the_method": {"known_error": "We have no test on bands as narrow as its electrons', whose masses depend strongly on the functional, and whose real carriers often hop as small polarons."}}, "run_times": {"this_property": ["r²SCAN+rVV10 single point with band energies (8 atoms, 80 k-points, bands at 42 k-points): 24 s on 4 vCPUs (Intel Xeon).", "r²SCAN+rVV10 single point with band energies, 4 runs (8 atoms, 80 k-points): from 6 s (bands at 214 k-points) to 20 s (bands at 320 k-points) on 16 vCPUs, summing to 46 s.", "BoltzTraP2, band interpolation and Boltzmann transport (8 atoms, 7 bands, 465 irreducible k-points): 4 s on 4 vCPUs (AMD EPYC).", "Together these used 14 vCPU-minutes."]}}